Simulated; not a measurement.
{"formula": "SrCu2(BO3)2", "space_group": "I-42m", "property": "piezoelectric response", "method": {"name": "r²SCAN, from the Berry phases and stresses of strained cells, the Born charges and the vibrations at Γ, at 0 K, with those charges from Berry phases, and with the electronic permittivity in HSE06, in its magnetic order and averaged over that order's domains", "program": "dft", "known_error": "In our tests of r²SCAN on three crystals like wurtzite, d₃₃ was 2 to 20% from the measured one, and a soft crystal's coefficients, or those whose electrons' and atoms' parts largely cancel, can be much further off; none of those tests was on a magnet."}, "notes": ["Perturbation theory here doesn't take r²SCAN with spin, so the electronic permittivity, on which k² and g rest in part, is HSE06's. In our tests HSE06's electronic permittivity was 5% below the measured one in MnO, and 7 to 25% below PBEsol+U's in four oxides.", "The coefficients are the independent ones of one structural domain, in Voigt's notation, with x along a and y in the plane of a and b. e is for a held strain, and d for a free crystal.", "The remaining notes are on the crystal's structure and ground state.", "A non-collinear magnetic order, of which none was calculated, may be lower.", "r²SCAN can choose the wrong magnetic order, or give one to a crystal that really has none."], "caution": "Some of these results are doubtful; see the notes after them.", "values": {"largest_longitudinal_e_C_per_m2": 0.03, "largest_longitudinal_d_pC_per_N": 1.1, "largest_shear_d_pC_per_N": 2.7, "size_of_hydrostatic_d_pC_per_N": 0.0, "largest_longitudinal_g_mV_m_per_N": 18.5, "largest_thickness_coupling_k2_percent": 0.0, "largest_shear_thickness_coupling_k2_percent": 0.1, "largest_clamped_film_e31f_C_per_m2": 0.04, "largest_harvesting_figure_GPa": 0.0, "e_C_per_m2": {"e14": -0.02, "e36": -0.03}, "d_pC_per_N": {"d14": -2.7, "d36": -0.4}, "elastic_constants_GPa": {"C11": 242, "C12": 83.4, "C13": 38.8, "C33": 65.8, "C44": 7.4, "C66": 94.7}}, "measured": ["Measured: C11 258 GPa (tetragonal, low temperature)."], "structure": {"cell": {"a": 8.999, "c": 6.682}, "sites": [["Sr", "4c", 0, 0.5, 0], ["Cu", "8i", 0.1148, 0.1148, 0.2233], ["B", "8i", 0.2042, 0.2042, 0.7581], ["O", "8i", 0.0982, 0.0982, 0.787], ["O", "16j", 0.1462, 0.328, 0.2447]], "relaxed_in": "r²SCAN", "starting_structure": "a measured one from the Crystallography Open Database"}, "ground_state": {"method": "r²SCAN", "program": "dft", "energy_above_hull_meV_per_atom": 35, "magnetic_order": "antiferromagnetic"}, "notes_on_the_results": {"notes": ["The longitudinal e is largest in size along (x, y, z) = (0.58, 0.58, 0.58), at −0.03 C/m². Of that, −0.04 comes from the electrons with the atoms held, and +0.01 from the atoms' shifts.", "A plate's most nearly longitudinal thickness vibration has a coupling k² of under 0.1%, however the plate is cut. A shear thickness vibration's k² is up to 0.1%, with the normal along the lattice's [110]. Its motion is along (x, y, z) = (0.00, 0.00, 1.00), with an e of 0.02 C/m² in size and a stiffness at zero field of 7.4 GPa. The static permittivity along that normal is 6.9.", "In a film that its substrate holds in the plane, the transverse coefficient e₃₁,f, which is the charge on its faces for a stretch in the plane, is up to 0.04 C/m² in size, with the film's normal along (x, y, z) = (0.26, 0.26, 0.93). The harvesting figure e₃₁,f²/ε is under 0.1 GPa.", "In size, the largest longitudinal d is 1.1 pC/N, along (x, y, z) = (0.58, 0.58, 0.58). The largest voltage coefficient g of a plate with electrodes on its faces, which is d over the free crystal's permittivity, both along its normal, is 18.5 mV m/N, along (x, y, z) = (0.57, 0.57, 0.59). The largest shear coefficient of any cut is 2.7 pC/N in size, with the field along a, and the shear in the plane normal to the field. The crystal isn't polar, so an equal pressure on all sides gives no polarisation.", "No total e here reaches 0.1 C/m², and two programs' values can differ by 0.02 C/m², so e and the figures that follow from it are rough.", "For comparison, the crystal was relaxed again and calculated wholly in PBEsol, with a U of 7 eV on Cu. Its volume there is 0.3% smaller. That gives a largest longitudinal e of 0.08 C/m² and d of 2.1 pC/N. That relaxation, and any run in PBEsol with phonons or Berry phases, count in this record's times, but not in its values.", "The remaining notes are on the crystal's structure and ground state.", "Without a U, the gap in r²SCAN of a compound with moments on an open d shell can be several times too narrow."]}, "run_times": {"this_property": ["r²SCAN finite-difference Γ-point phonons with their ground state (22 atoms, 72 k-points, spin-polarised): 52 min on 16 vCPUs (AMD EPYC).", "r²SCAN single point with Berry-phase polarisation, 42 runs (22 atoms, 5×5×5 k-mesh, spin-polarised): 1.7 to 3.8 min each on 16 vCPUs (AMD EPYC), summing to 1.7 h.", "HSE06 single point (22 atoms, 3×3×3 k-mesh, spin-polarised): 68 s on 16 vCPUs (AMD EPYC).", "HSE06 DFPT permittivity and Born charges with their ground state (22 atoms, 3×3×3 k-mesh, spin-polarised): 16 min on 32 vCPUs (AMD EPYC).", "PBEsol+U single point, 4 runs (22 atoms, spin-polarised): from 14 s (3×3×3 k-mesh, light settings) to 38 s (32 k-points) on 4 vCPUs (AMD EPYC), summing to 95 s.", "PBEsol+U single point (22 atoms, 192 k-points, spin-polarised): 37 s on 16 vCPUs (AMD EPYC).", "PBEsol+U search for the lowest filling of the orbitals, 2 runs (22 atoms, 16 k-points, spin-polarised, light settings): 16 to 26 s each on 4 vCPUs (AMD EPYC).", "PBEsol+U relaxation (22 atoms, 32 k-points, spin-polarised, 7 steps): 26 s on 16 vCPUs (AMD EPYC).", "PBEsol+U single point with band energies, 2 runs (22 atoms, 192 k-points, spin-polarised): 38 s (bands at 78 k-points) and 49 s (bands at 61 k-points) on 16 vCPUs (AMD EPYC).", "PBEsol+U DFPT Γ-point phonons, permittivity and Born charges with their ground state (22 atoms, 72 k-points, 192-point k-mesh for the field's response in a reduced basis, spin-polarised): 46 min on 16 vCPUs (AMD EPYC).", "PBEsol+U single point with Berry-phase polarisation, 7 runs (22 atoms, 5×5×5 k-mesh, spin-polarised): 84 s to 2.4 min each on 16 vCPUs (AMD EPYC), summing to 13 min.", "Together these used 67 vCPU-hours."]}}